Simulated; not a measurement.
{"formula": "YMoC2", "space_group": "Pnma", "property": "plasma frequency and Fermi velocity", "method": {"name": "r²SCAN", "program": "The DFT code and BoltzTraP2 26.3.1", "known_error": "In our tests on 28 metals, its plasma frequencies missed the measured ones by 13% in the median and were mostly too high, most of all in the magnets Fe and FeSn, at 1.7 and 2.6 times the measured."}, "notes": ["BoltzTraP2 interpolated the bands from 2964 irreducible k-points. The sums over the Fermi surface are at 300 K, without spin–orbit coupling. The plasma frequency is Drude's, unscreened. All electrons are taken to have one mean free path λ, which isn't calculated. Correlations that make electrons heavier are left out."], "structure": {"cell": {"a": 5.704, "b": 3.394, "c": 10.758}, "sites": [["Y", "4c", 0.0873, 0.25, 0.1378], ["Mo", "4c", 0.4011, 0.25, 0.8897], ["C", "4c", 0.1573, 0.25, 0.7526], ["C", "4c", 0.221, 0.25, 0.4821]], "relaxed_in": "r²SCAN", "starting_structure": "a calculated one from the Materials Project"}, "values": {"plasma_frequency_eV": 3.23, "rms_fermi_velocity_1e5_m_per_s": 4.02, "resistivity_times_mean_free_path_1e-16_ohm_m2": 20.8, "lowest_plasma_frequency_eV": 2.66, "highest_plasma_frequency_eV": 3.78, "resistivity_times_mean_free_path_along_best_axis_1e-16_ohm_m2": 16.6, "resistivity_times_mean_free_path_along_worst_axis_1e-16_ohm_m2": 28.0}, "ground_state": {"method": "r²SCAN", "program": "dft", "energy_above_hull_meV_per_atom": 29, "magnetic_order": "none"}, "notes_on_the_results": {"notes": ["The plasma frequency is 3.78 eV along b, 3.15 along c and 2.66 along a, with a root mean square of 3.23.", "The resistivity times λ is 16.6 × 10⁻¹⁶ Ω m² along b, 20.7 along c and 28.0 along a, with a harmonic mean of 20.8."]}, "run_times": {"this_property": ["r²SCAN single point with band energies, 11 runs (16 atoms, 216 k-points): from 8 s (bands at 78 k-points) to 32 s (bands at 988 k-points) on 16 vCPUs (AMD EPYC), summing to 3.6 min.", "BoltzTraP2, band interpolation and Boltzmann transport, 5 runs (16 atoms, 6 bands): from 3 s (78 irreducible k-points) to 49 s (2,964 irreducible k-points) on 4 vCPUs (AMD EPYC), summing to 67 s.", "Together these used 63 vCPU-minutes."]}}